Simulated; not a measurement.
{"formula": "Ni7Pt5", "space_group": "P2", "property": "band gap", "method": {"name": "HSE06, without phonons or spin–orbit coupling", "program": "dft", "known_error": "In our tests HSE06 closed several narrow gaps, of up to 0.3 eV, and an optical one of 0.75 eV. A zero can also be false where the real crystal has a lower symmetry."}, "notes": ["The remaining notes are on the crystal's structure and ground state.", "r²SCAN can give a metal moments that are too large, or that the real one lacks, and can choose the wrong order."], "values": {"band_gap_eV": 0.0}, "structure": {"cell": {"a": 4.533, "b": 7.908, "c": 4.588, "beta": 110.17}, "sites": [["Ni", "1a", 0, 0, 0], ["Ni", "1a", 0, 0.3265, 0], ["Ni", "1a", 0, 0.6677, 0], ["Ni", "1b", 0, 0.4968, 0.5], ["Ni", "1b", 0, 0.8305, 0.5], ["Ni", "1c", 0.5, 0.1642, 0], ["Ni", "1d", 0.5, 0.9969, 0.5], ["Pt", "1b", 0, 0.1523, 0.5], ["Pt", "1c", 0.5, 0.4954, 0], ["Pt", "1c", 0.5, 0.8461, 0], ["Pt", "1d", 0.5, 0.3241, 0.5], ["Pt", "1d", 0.5, 0.6712, 0.5]], "relaxed_in": "r²SCAN", "starting_structure": "a calculated one from the Alexandria database"}, "ground_state": {"method": "r²SCAN", "program": "dft", "energy_above_hull_meV_per_atom": 23, "band_gap_eV": 0.0, "band_gap_with_spin_orbit_eV": 0.0, "magnetic_order": "ferromagnetic"}, "notes_on_the_results": {"notes": ["Neither spin has a gap at the Fermi level in HSE06."]}, "run_times": {"this_property": ["HSE06 single point with band energies (12 atoms, 108 k-points, bands at 12 k-points, spin-polarised): 27 min on 16 vCPUs (AMD EPYC).", "HSE06 single point, with its SCF unconverged, 2 runs (12 atoms, 108 k-points, spin-polarised): 3.5 to 4.4 min each on 16 vCPUs (AMD EPYC).", "Together these used 9.3 vCPU-hours."]}}